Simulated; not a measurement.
{"formula": "Co2RhGa4", "space_group": "I4/mmm", "property": "Bader charges", "method": {"name": "r²SCAN, with Bader's analysis of the density", "program": "our DFT code", "known_error": "In our tests on over 100 crystals, our DFT code's and VASP's mean charges of an element differed by 0.01 e in the median, and by about 0.3 e at most, in perchlorates, where our DFT code's match a calculation with all the electrons."}, "notes": ["A Bader charge is not an oxidation state: in a salt it's usually smaller, and in an alloy it also counts how the atoms share the space.", "Our own script averages the atoms' charges, and gives any maximum of the density on a bond between two like atoms of a non-metal or metalloid to those atoms.", "Electrons between the atoms, as in an electride, count as an atom's unless the density has a maximum there.", "The remaining notes are on the crystal's structure and ground state.", "r²SCAN puts the magnetic metals Cr, Fe and Co too low in energy beside many of their compounds, so one that has been made can seem unstable, most of all where that element is among its competing phases.", "r²SCAN can give a metal moments that are too large, or that the real one lacks, and can choose the wrong order."], "values": {"mean_charges_e": {"Co": -0.28, "Rh": -0.87, "Ga": 0.36}, "mean_basin_volumes_Å3": {"Co": 12.9, "Rh": 17.2, "Ga": 13.4}}, "structure": {"cell": {"a": 5.849, "c": 5.654}, "sites": [["Co", "4c", 0, 0.5, 0], ["Rh", "2a", 0, 0, 0], ["Ga", "8f", 0.25, 0.25, 0.25]], "relaxed_in": "r²SCAN", "starting_structure": "a calculated one from the Alexandria database"}, "ground_state": {"method": "r²SCAN", "program": "our DFT code", "energy_above_hull_meV_per_atom": 64, "magnetic_order": "antiferromagnetic"}, "run_times": {"this_property": ["Our DFT code, r²SCAN single point with Bader charges (7 atoms, 864 k-points, spin-polarised): 42 s on 16 vCPUs (Intel Xeon)."]}}